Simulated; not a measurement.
{"material": "amorphous Ga₂Ge₂O₇ on monolayer WSe₂", "family": "amorphous insulators on monolayer channels", "design": {"channel": "WSe2", "host": "Ga", "guest": "Ge", "share": 0.5, "nitrogen": 0}, "what": "one cell of amorphous Ga₂Ge₂O₇", "formula": "Ga22Ge22O77", "method": "Quenched from the melt with the learned potential PET-MAD, which also gave the vibrations, and relaxed with its cell in r²SCAN (our DFT code). The gap with vibrations is from one snapshot, so its difference from the gap at rest is noisy. A gap is at Γ. It passes over one filled level for every 20 anions, and up to as many empty ones that are spread over fewer than ten atoms. The optical permittivity is from r²SCAN in VASP.", "check_against_measurements": {"summary": "This method failed its check, against 20 barriers for holes by photoemission on MoS₂ and WS₂ of one or more layers. A change of insulator was 1.31 eV off (root mean square), where 0.5 was allowed and predicting no change gives 1.28. The values were 1.0 eV off, and the worst, one each of TiO₂ and ZnO, 2.5 eV. Three changes of channel on silica were 0.95 eV off, against 0.57. Six conduction edges by internal photoemission were from 0.4 eV too low to 1.4 eV too high. These figures are from before hydrogen was tethered to the anions in the melt. The channel's gap, which the barrier for electrons subtracts, is unchecked, as are the density, the permittivity and the bonds.", "properties": {}}, "caveats": ["By our own rule, a cell is partly crystallised if its cations' strongest Bragg peak is over half a perfect crystal's. Glassy ones have 0.15 to 0.4 of it, and some lie between.", "The hybrid's gaps of these glasses can miss those of real films by about 2 eV either way. Silica's is 9.9 eV against a measured 8.9 (Afanas'ev and Stesmans, 2000)."], "quench_ps": 15.3, "partly_crystallised": false, "density_g_cm3": 4.071, "optical_permittivity_zz": 2.868, "gap_ev": {"r2scan": 2.877, "hse06": 4.042, "dielectric_dependent_pbe0": 5.804, "dielectric_dependent_pbe0_with_vibrations": 5.387}, "cations": {"Ga": {"anions_around": 4.455, "median_bond_angstrom": 1.884}, "Ge": {"anions_around": 4.364, "median_bond_angstrom": 1.778}}, "largest_force_left_ev_angstrom": 0.045, "structure_from_learned_potential": {"lattice_angstrom": [[12.166, 0.0, 0.0], [0.0, 12.166, 0.0], [0.0, 0.0, 12.166]], "sites_fractional": [["O", 0.1633, 0.3909, 0.3732], ["O", 0.6854, 0.4452, 0.912], ["O", 0.9591, 0.4353, 0.2484], ["O", 0.0677, 0.0844, 0.4565], ["O", 0.0073, 0.6593, 0.9047], ["O", 0.5524, 0.632, 0.8385], ["O", 0.1751, 0.9194, 0.6271], ["Ge", 0.9626, 0.8957, 0.1797], ["O", 0.146, 0.6848, 0.7193], ["O", 0.3517, 0.7877, 0.6556], ["O", 0.8681, 0.6561, 0.2854], ["O", 0.4845, 0.4244, 0.7813], ["O", 0.7698, 0.4474, 0.4988], ["O", 0.5707, 0.3056, 0.328], ["Ga", 0.0525, 0.8154, 0.9494], ["O", 0.4292, 0.8844, 0.8418], ["Ge", 0.6432, 0.4943, 0.5523], ["Ga", 0.0285, 0.3421, 0.3525], ["O", 0.593, 0.8106, 0.014], ["Ge", 0.3284, 0.8965, 0.561], ["O", 0.5675, 0.5519, 0.4329], ["Ge", 0.6621, 0.6922, 0.0631], ["Ge", 0.2567, 0.3721, 0.4765], ["Ga", 0.0877, 0.9383, 0.7582], ["Ge", 0.9247, 0.1386, 0.1979], ["O", 0.7616, 0.2032, 0.4895], ["Ga", 0.5248, 0.1769, 0.0472], ["O", 0.8211, 0.8641, 0.1895], ["O", 0.5782, 0.5751, 0.0468], ["Ga", 0.3306, 0.4535, 0.8399], ["Ga", 0.4127, 0.5801, 0.4416], ["Ga", 0.9463, 0.1784, 0.7286], ["O", 0.1829, 0.9175, 0.8795], ["O", 0.3753, 0.4354, 0.4188], ["Ge", 0.143, 0.6267, 0.853], ["O", 0.5396, 0.3812, 0.5567], ["Ga", 0.3955, 0.2067, 0.8369], ["O", 0.0388, 0.8121, 0.0967], ["O", 0.9699, 0.0286, 0.1199], ["O", 0.5221, 0.23, 0.9073], ["Ge", 0.8308, 0.3192, 0.5325], ["O", 0.6622, 0.9786, 0.5784], ["Ga", 0.5857, 0.5674, 0.2815], ["O", 0.5768, 0.0451, 0.0786], ["O", 0.6741, 0.419, 0.6932], ["Ga", 0.4987, 0.9241, 0.0998], ["O", 0.3323, 0.2457, 0.4684], ["O", 0.1888, 0.7227, 0.9608], ["O", 0.8545, 0.2361, 0.1164], ["Ge", 0.1522, 0.0557, 0.5702], ["Ga", 0.7388, 0.3455, 0.0217], ["O", 0.3549, 0.9286, 0.0452], ["Ga", 0.038, 0.3892, 0.8872], ["Ga", 0.835, 0.5245, 0.2206], ["O", 0.0106, 0.9023, 0.3167], ["O", 0.4373, 0.6595, 0.3121], ["O", 0.6141, 0.0349, 0.8271], ["O", 0.2085, 0.3922, 0.6105], ["Ge", 0.9596, 0.0054, 0.4045], ["O", 0.9615, 0.3144, 0.4789], ["O", 0.6477, 0.2077, 0.6901], ["Ga", 0.1894, 0.283, 0.7108], ["Ge", 0.2724, 0.7121, 0.0839], ["O", 0.627, 0.2927, 0.1016], ["O", 0.4353, 0.2298, 0.6891], ["O", 0.4319, 0.9853, 0.6306], ["O", 0.8653, 0.3041, 0.6765], ["Ge", 0.3194, 0.9561, 0.9104], ["Ga", 0.5394, 0.9428, 0.7334], ["O", 0.723, 0.824, 0.4006], ["O", 0.9807, 0.8749, 0.835], ["O", 0.8864, 0.953, 0.5143], ["O", 0.3182, 0.5977, 0.7944], ["O", 0.0438, 0.0687, 0.6819], ["Ge", 0.7078, 0.1395, 0.8094], ["O", 0.0551, 0.3413, 0.0258], ["O", 0.7792, 0.6254, 0.7807], ["Ga", 0.4744, 0.2997, 0.4373], ["O", 0.427, 0.2485, 0.1407], ["Ge", 0.554, 0.5033, 0.8987], ["O", 0.1576, 0.4841, 0.866], ["O", 0.0257, 0.2414, 0.2301], ["Ge", 0.7753, 0.7638, 0.282], ["O", 0.7615, 0.257, 0.8875], ["O", 0.8744, 0.0898, 0.3225], ["O", 0.3154, 0.088, 0.8617], ["Ge", 0.7605, 0.8839, 0.5283], ["O", 0.6554, 0.7043, 0.213], ["Ge", 0.9575, 0.3481, 0.1268], ["O", 0.6035, 0.8089, 0.7621], ["O", 0.4049, 0.7038, 0.02], ["Ga", 0.7854, 0.3876, 0.7902], ["O", 0.2665, 0.7884, 0.2074], ["Ge", 0.383, 0.7967, 0.2973], ["O", 0.3075, 0.5943, 0.5466], ["O", 0.6167, 0.6206, 0.6161], ["O", 0.4241, 0.4641, 0.9644], ["O", 0.2326, 0.1566, 0.6405], ["O", 0.4798, 0.4749, 0.2068], ["O", 0.3511, 0.8197, 0.437], ["O", 0.8351, 0.0889, 0.7688], ["O", 0.8487, 0.4407, 0.0765], ["Ga", 0.8643, 0.6065, 0.8995], ["Ga", 0.6506, 0.1269, 0.5483], ["Ge", 0.6891, 0.7058, 0.7072], ["Ga", 0.4981, 0.7595, 0.8972], ["O", 0.4843, 0.8774, 0.2412], ["Ga", 0.3818, 0.1316, 0.5703], ["O", 0.9047, 0.4584, 0.8558], ["O", 0.7809, 0.7805, 0.6217], ["Ge", 0.5507, 0.3256, 0.6932], ["O", 0.2721, 0.5741, 0.122], ["O", 0.0558, 0.2737, 0.7863], ["O", 0.5156, 0.1565, 0.4941], ["Ge", 0.5243, 0.3353, 0.199], ["Ga", 0.4174, 0.5519, 0.0888], ["O", 0.7963, 0.6654, 0.024], ["O", 0.6992, 0.4803, 0.2445], ["Ge", 0.2832, 0.6631, 0.6678], ["O", 0.2823, 0.3123, 0.829], ["O", 0.2842, 0.0242, 0.4942]]}, "structure_after_r2scan": {"lattice_angstrom": [[12.007, 0.087, -0.024], [0.087, 12.255, -0.252], [-0.024, -0.252, 12.103]], "sites_fractional": [["O", 0.1528, 0.4028, 0.3934], ["O", 0.6823, 0.4507, 0.9072], ["O", 0.9548, 0.4252, 0.2533], ["O", 0.0662, 0.0832, 0.4598], ["O", 0.0097, 0.6573, 0.9045], ["O", 0.5492, 0.6332, 0.8325], ["O", 0.175, 0.9161, 0.6263], ["Ge", 0.9591, 0.889, 0.1869], ["O", 0.1398, 0.6858, 0.7152], ["O", 0.3519, 0.7864, 0.6601], ["O", 0.8654, 0.649, 0.2902], ["O", 0.4782, 0.4256, 0.7759], ["O", 0.7697, 0.435, 0.4912], ["O", 0.5558, 0.2959, 0.313], ["Ga", 0.0374, 0.8041, 0.9563], ["O", 0.4377, 0.8916, 0.844], ["Ge", 0.6437, 0.4889, 0.546], ["Ga", 0.0291, 0.336, 0.3536], ["O", 0.597, 0.8117, 0.0183], ["Ge", 0.3263, 0.8949, 0.5677], ["O", 0.5629, 0.5435, 0.4289], ["Ge", 0.661, 0.6912, 0.0651], ["Ge", 0.255, 0.3743, 0.4866], ["Ga", 0.0968, 0.9451, 0.7659], ["Ge", 0.9347, 0.1344, 0.1961], ["O", 0.7566, 0.1932, 0.4864], ["Ga", 0.5149, 0.1646, 0.0307], ["O", 0.8164, 0.8568, 0.1954], ["O", 0.5749, 0.5771, 0.0451], ["Ga", 0.3232, 0.453, 0.8357], ["Ga", 0.4077, 0.5741, 0.4366], ["Ga", 0.9398, 0.1764, 0.7339], ["O", 0.2066, 0.9797, 0.8637], ["O", 0.3708, 0.4294, 0.4176], ["Ge", 0.1509, 0.6311, 0.8493], ["O", 0.5391, 0.3753, 0.5486], ["Ga", 0.4104, 0.2138, 0.8358], ["O", 0.0343, 0.7993, 0.1036], ["O", 0.9746, 0.0153, 0.1232], ["O", 0.5539, 0.2311, 0.8935], ["Ge", 0.8293, 0.308, 0.5286], ["O", 0.6549, 0.9753, 0.5847], ["Ga", 0.5782, 0.5654, 0.2773], ["O", 0.5682, 0.0427, 0.0865], ["O", 0.6719, 0.4224, 0.6888], ["Ga", 0.4985, 0.9199, 0.1095], ["O", 0.3246, 0.2438, 0.4702], ["O", 0.1915, 0.7474, 0.9474], ["O", 0.8642, 0.226, 0.1118], ["Ge", 0.1492, 0.0516, 0.5733], ["Ga", 0.731, 0.3524, 0.0163], ["O", 0.3497, 0.9134, 0.049], ["Ga", 0.0398, 0.3923, 0.8911], ["Ga", 0.832, 0.5161, 0.2251], ["O", 0.0045, 0.8978, 0.3252], ["O", 0.4335, 0.6564, 0.3107], ["O", 0.6147, 0.0357, 0.8261], ["O", 0.2198, 0.3916, 0.6274], ["Ge", 0.9536, 0.0098, 0.407], ["O", 0.9601, 0.2948, 0.4735], ["O", 0.646, 0.211, 0.6875], ["Ga", 0.1898, 0.2789, 0.717], ["Ge", 0.2777, 0.7383, 0.0745], ["O", 0.6283, 0.2888, 0.0963], ["O", 0.4339, 0.2289, 0.6861], ["O", 0.4295, 0.9848, 0.6355], ["O", 0.8651, 0.302, 0.6731], ["Ge", 0.3365, 0.9709, 0.9193], ["Ga", 0.5482, 0.9421, 0.7285], ["O", 0.7192, 0.8206, 0.4061], ["O", 0.9935, 0.8832, 0.8457], ["O", 0.8766, 0.9654, 0.5163], ["O", 0.3093, 0.6002, 0.7943], ["O", 0.0398, 0.0652, 0.6851], ["Ge", 0.6942, 0.1521, 0.8169], ["O", 0.0611, 0.3479, 0.0288], ["O", 0.7866, 0.6282, 0.778], ["Ga", 0.4682, 0.2914, 0.4291], ["O", 0.4191, 0.2557, 0.1129], ["Ge", 0.5489, 0.5099, 0.8959], ["O", 0.1586, 0.4871, 0.8661], ["O", 0.0376, 0.2355, 0.2286], ["Ge", 0.7733, 0.7582, 0.2862], ["O", 0.7723, 0.2668, 0.8863], ["O", 0.8761, 0.0924, 0.3187], ["O", 0.3849, 0.1055, 0.9305], ["Ge", 0.7603, 0.8841, 0.5329], ["O", 0.6522, 0.7006, 0.2153], ["Ge", 0.9584, 0.3408, 0.1259], ["O", 0.6078, 0.8068, 0.759], ["O", 0.4091, 0.7078, 0.0124], ["Ga", 0.7853, 0.3889, 0.7864], ["O", 0.2672, 0.7985, 0.2111], ["Ge", 0.3828, 0.7963, 0.3025], ["O", 0.3041, 0.5903, 0.5453], ["O", 0.6301, 0.6217, 0.6049], ["O", 0.4188, 0.4689, 0.9595], ["O", 0.2325, 0.1505, 0.6479], ["O", 0.4709, 0.4748, 0.1978], ["O", 0.3516, 0.8138, 0.4437], ["O", 0.8239, 0.0948, 0.7703], ["O", 0.8477, 0.4346, 0.0782], ["Ga", 0.8647, 0.6036, 0.9005], ["Ga", 0.6469, 0.1221, 0.5498], ["Ge", 0.699, 0.7064, 0.7016], ["Ga", 0.5036, 0.7649, 0.8938], ["O", 0.4873, 0.8735, 0.2496], ["Ga", 0.3789, 0.1284, 0.5657], ["O", 0.9057, 0.4594, 0.8554], ["O", 0.792, 0.7848, 0.6242], ["Ge", 0.549, 0.3282, 0.6858], ["O", 0.262, 0.599, 0.1059], ["O", 0.0538, 0.2734, 0.7893], ["O", 0.5123, 0.151, 0.4884], ["Ge", 0.517, 0.3344, 0.184], ["Ga", 0.4071, 0.5585, 0.0855], ["O", 0.7971, 0.6641, 0.0253], ["O", 0.6927, 0.4764, 0.2402], ["Ge", 0.2791, 0.6659, 0.6653], ["O", 0.2856, 0.3069, 0.837], ["O", 0.282, 0.0189, 0.4948]]}, "run_times": ["r²SCAN and HSE06 on the channel in our DFT code, 2 runs (3 to 12 atoms): 24 to 45 s each on 16 vCPUs (AMD EPYC, Intel Xeon).", "melt, quench and vibrations of the glass with PET-MAD, 6 runs (121 atoms): 2,580 to 3,208 s each on 4 vCPUs (AMD EPYC).", "r²SCAN relaxation of the glass in our DFT code, 6 runs (121 atoms): 182 to 1,149 s each on 16 vCPUs (AMD EPYC, Intel Xeon).", "levels of the glass in our DFT code, once with HSE06 and twice with dielectric-dependent PBE0, 6 runs (121 atoms): 630 to 1,525 s each on 16 vCPUs (AMD EPYC, Intel Xeon).", "melt and quench of the film with PET-MAD, 16 runs (155 atoms): 2,557 to 3,363 s each on 4 vCPUs (AMD EPYC).", "relaxation of the sheet on the film with PET-MAD and D3, 16 runs (191 atoms): 334 to 988 s each on 4 vCPUs (AMD EPYC).", "r²SCAN+rVV10 relaxation of the stack in our DFT code, 16 runs (191 atoms): 135 to 217 s each on 16 vCPUs (AMD EPYC, Intel Xeon)."]}